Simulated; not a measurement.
{"formula": "AgNiIrF6", "space_group": "P-31c", "property": "band gap and magnetic moments under pressure", "method": {"name": "r²SCAN+U (U = 2.4 eV on Ni), from cells of slightly less and more volume with the shape and atoms relaxed, at 0 K", "program": "dft", "known_error": "In our tests of r²SCAN on nine mostly stiff crystals without moments, the gap's dE/d ln V was on average 1.0 eV from the measured one and its dE/dP 7 meV per GPa, though a soft crystal's error per GPa can be many times that, and those tests say nothing of a magnet's slopes."}, "notes": ["The slopes leave out spin–orbit coupling, which can change them.", "The remaining notes are on the crystal's structure and ground state.", "In our tests on five chlorides and bromides, the gap in r²SCAN with a U was up to 1.5 eV too narrow. We have tested no fluoride, whose gap may be several eV too narrow.", "With spin–orbit coupling a gap in r²SCAN+U is usually too narrow, so it needn't be nearer the real one than the gap without.", "r²SCAN+U can choose the wrong magnetic order, or give one to a crystal that really has none."], "caution": "Some of these results are doubtful; see the notes after them.", "structure": {"cell": {"a": 5.334, "c": 10.361}, "sites": [["Ag", "2b", 0, 0, 0], ["Ni", "2c", "1/3", "2/3", 0.25], ["Ir", "2d", "2/3", "1/3", 0.25], ["F", "12i", -0.0001, 0.3557, 0.6482]], "relaxed_in": "r²SCAN+U (U = 2.4 eV on Ni)", "starting_structure": "a calculated one from the Alexandria database"}, "values": {"gap_slope_with_pressure_meV_per_GPa": null, "gap_slope_with_log_volume_eV": null, "least_direct_gap_slope_with_log_volume_eV": null, "log_moment_slope_with_log_volume": 0.01, "hydrostatic_bulk_modulus_GPa": 50.6}, "ground_state": {"method": "r²SCAN+U", "program": "dft", "energy_above_hull_meV_per_atom": 51, "band_gap_eV": 2.36, "band_gap_with_spin_orbit_eV": 2.04, "magnetic_order": "antiferromagnetic", "kind_of_order_is_decided_in_this_method": false}, "notes_on_the_results": {"notes": ["With 2% less and more volume (steps of 0.02 in ln V), and the shape and atoms relaxed, in the same magnetic order, the pressure changes by +1.06 and −0.96 GPa, which is a bulk modulus of 50.6 GPa. Each 1% of volume changes a by 0.06% and c by 0.88%.", "The r²SCAN+U gap changes by +21 meV when squeezed and by −32 meV when stretched. Those make no single slope. The squeezed side alone gives a dE/d ln V of −1.04 eV and the stretched side −1.59, and neither counts as a result.", "The least direct gap changes by +21 meV when squeezed and by −32 meV when stretched. Those make no single slope. The squeezed side alone gives a dE/d ln V of −1.04 eV and the stretched side −1.59, and neither counts as a result.", "The integral of the spin density's size, which is 0.23 μB per atom, changes by −0.02% when squeezed and by +0.02% when stretched, so d ln m/d ln V is 0.01.", "The remaining notes are on the crystal's structure and ground state.", "The magnetic order is undecided, since the lowest states are too close to rank with confidence.", "The gap depends on the order: in r²SCAN+U and on the same k-points, another state, with a net moment of 2.0 μB per formula unit, has a gap that is 0.05 eV narrower."]}, "run_times": {"this_property": ["r²SCAN+U relaxation in a fixed cell, 5 runs (18 atoms, 196 k-points, spin-polarised): from 19 s (1 step) to 46 s (4 steps) on 16 vCPUs (AMD EPYC), summing to 2.6 min.", "r²SCAN+U single point with band energies, 3 runs (18 atoms, 196 k-points, bands at 30 k-points, spin-polarised): 22 to 26 s each on 16 vCPUs (AMD EPYC), summing to 73 s.", "Together these used 61 vCPU-minutes."]}}